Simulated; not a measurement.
{"formula": "La2IrPd3Al4", "space_group": "P-4m2", "property": "plasma frequency and Fermi velocity", "method": {"name": "r²SCAN", "program": "The DFT code and BoltzTraP2 26.3.1", "known_error": "In our tests on 28 metals, its plasma frequencies missed the measured ones by 13% in the median and were mostly too high, most of all in the magnets Fe and FeSn, at 1.7 and 2.6 times the measured."}, "notes": ["BoltzTraP2 interpolated the bands from 270 irreducible k-points. The sums over the Fermi surface are at 300 K, without spin–orbit coupling. The plasma frequency is Drude's, unscreened. All electrons are taken to have one mean free path λ, which isn't calculated. Correlations that make electrons heavier are left out."], "values": {"plasma_frequency_eV": 3.96, "rms_fermi_velocity_1e5_m_per_s": 4.07, "resistivity_times_mean_free_path_1e-16_ohm_m2": 13.9, "lowest_plasma_frequency_eV": 2.61, "highest_plasma_frequency_eV": 4.48, "resistivity_times_mean_free_path_along_best_axis_1e-16_ohm_m2": 10.7, "resistivity_times_mean_free_path_along_worst_axis_1e-16_ohm_m2": 34.4}, "structure": {"cell": {"a": 4.354, "c": 10.252}, "sites": [["La", "2g", 0, 0.5, 0.2446], ["Ir", "1a", 0, 0, 0], ["Pd", "1b", 0.5, 0.5, 0], ["Pd", "2g", 0, 0.5, 0.6307], ["Al", "1c", 0.5, 0.5, 0.5], ["Al", "1d", 0, 0, 0.5], ["Al", "2g", 0, 0.5, 0.8796]], "relaxed_in": "r²SCAN", "starting_structure": "a calculated one from the Alexandria database"}, "ground_state": {"method": "r²SCAN", "program": "dft", "energy_above_hull_meV_per_atom": 11, "magnetic_order": "none"}, "notes_on_the_results": {"notes": ["The plasma frequency is 4.48 eV in the ab plane and 2.61 along c, with a root mean square of 3.96. On their own k-mesh, these sums have 0.70 states per eV and atom at the Fermi level.", "The resistivity times λ is 10.7 × 10⁻¹⁶ Ω m² in the ab plane and 34.4 along c, with a harmonic mean of 13.9."]}, "run_times": {"this_property": ["r²SCAN single point with band energies (10 atoms, 256 k-points, bands at 50 k-points): 26 s on 4 vCPUs (AMD EPYC).", "r²SCAN single point with band energies, 4 runs (10 atoms, 256 k-points): from 15 s to 27 s (both of those: bands at 320 k-points) on 16 vCPUs (AMD EPYC), summing to 75 s.", "BoltzTraP2, band interpolation and Boltzmann transport, 3 runs (10 atoms, 9 bands): from 4 s (115 irreducible k-points) to 7 s (50 irreducible k-points) on 4 vCPUs (Intel Xeon), summing to 17 s.", "Together these used 23 vCPU-minutes."]}}